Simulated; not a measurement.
{"formula": "Ba5P2", "space_group": "C2/c", "property": "magnetic ground state among collinear orders", "method": {"name": "r²SCAN+rVV10", "program": "dft", "known_error": "On metals with no moment on V to Ni or in an f shell in our tests, it told rightly whether a magnet has a net moment or is an antiferromagnet in 4 of 7, gave moments to 7 of 18 that have no magnetic order, and made weak magnets' moments several times too large. Its competing phases and elements may have used any of our builds. Put on one zero, their energies agreed within 0.13 meV per atom in nine of ten, but about one magnetic run in fifty ended in another state."}, "notes": ["The moments are spins alone, and a site's is that within a sphere whose radius is about 0.4 of its atom's shortest bond.", "A label such as Ba1 counts that element's sites, in the structure's order.", "The polarisation is averaged over about 0.1 eV."], "caution": "Some of these results are doubtful; see the notes after them.", "values": {"magnetic_order": "ferromagnetic", "kind_of_order_is_decided_in_this_method": false, "net_moment_μB_per_formula_unit": 1.96, "magnetisation_T": 0.082, "site_moments_μB": {"Ba1": 0.08, "Ba2": 0.14, "Ba3": 0.07}, "spin_polarisation_at_fermi_level_percent": 77, "list_of_orders": [{"order": "parallel spins", "energy_meV_per_magnetic_atom": 0}, {"order": "no moments", "energy_meV_per_magnetic_atom": 53}]}, "structure": {"cell": {"a": 17.63, "b": 7.455, "c": 8.566, "beta": 97.42}, "sites": [["Ba", "4e", 0, 0.0824, 0.25], ["Ba", "8f", 0.0879, 0.3966, 0.9225], ["Ba", "8f", 0.2182, 0.0776, 0.3307], ["P", "8f", 0.1061, 0.1965, 0.59]], "relaxed_in": "r²SCAN+rVV10", "starting_structure": "a calculated one from the Alexandria database"}, "ground_state": {"method": "r²SCAN+rVV10", "program": "dft", "energy_above_hull_meV_per_atom": 35}, "notes_on_the_results": {"notes": ["A rougher run with slight opposed spins ended close enough in energy to parallel spins that those may not be the lowest, so the kind of order isn't decided.", "By their coarse meshes of k-points, the list's energies can be several meV off.", "The crystal's strongest bonds, judged by their lengths, formed layers before its relaxation, and now form a three-dimensional network.", "DFT often gives a metal weak moments that the real one lacks, so this one's may not be real.", "This is the lowest state found from seven collinear starts. The list's distances and energies, per Ba, are from rougher runs with fewer k-points, on the structure relaxed from parallel spins. With the two compared states relaxed and with the full k-points, the best other state lies 45 meV per Ba higher. Most of the moment lies outside the spheres of the atoms that count as magnetic, so these energies aren't couplings between those atoms' spins. One rougher run, whose opposed spins are slight within the atomic spheres, ended 7.6 meV per Ba above parallel spins, and isn't counted among the other states. So parallel spins may lead by less or not at all.", "The minority spin has a gap of 0.26 eV, with the Fermi level within 0.05 eV of its upper edge."]}}